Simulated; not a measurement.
{"defect": "a dangling bond on Si, backed by three Si (a centre of the Pb family)", "passivant": "Cl", "place": "0.9 Å into the Si from interface 1, Si(001) under Si₄O₅N₂", "stack": "Si₄O₅N₂ on Si(001)", "series": ["one dangling bond's passivants (at H119, a dangling bond on Si, backed by three Si (a centre of the Pb family)) in a stack of Si₄O₅N₂ on Si(001), by the passivant", "Cl on the dangling bonds in a stack of Si₄O₅N₂ on Si(001)"], "model": "The clean cell has 236 atoms and is 11.5 × 11.5 Å in the plane. It repeats 18 Å of Si and 11 Å of amorphous Si₄O₅N₂, with no vacuum. In the plane the Si has r²SCAN's lattice constant (a = 5.444 Å). The film is one small, fully bonded network of about 2.4 g/cm³, which stands in for the glass. The channel's atoms with one, two and three bonds to O or N number 4, 4 and 1 at interface 1, and 4, 5 and 3 at interface 2. The cell is one of 48 networks that were annealed by switching bonds under a model of springs, with six H atoms on chosen sorts of site. The learned potential PET-MAD relaxed the lowest, and r²SCAN chose among eight for a low energy, a clean gap, a small field in the channel and a usual density. The cell was aged until 47 anneals and pushes with PET-MAD proposed nothing that r²SCAN put 0.01 eV lower. r²SCAN then relaxed its atoms and its period. A real interface has many local structures, and this is only one.", "method": "Plane-wave PAW DFT in our DFT code, with waves that fade out about a cutoff of 510 eV and end at 561, the one k-point (¼, ¼, ¼) and 0.01 eV of Gaussian smearing. The meta-GGA r²SCAN and the screened hybrid HSE06 each relaxed all the atoms, at a fixed lattice. The learned potential PET-MAD, which knows no charge, relaxed 10 starts of the bare defect and 40 with the passivant, and proposed their forms. Rough neutral single points, and then the relaxed states' orbitals, suggested which charges could be stable with the Fermi level between about -1.6 and 2.7 eV on HSE06's scale below. No charge past ±4 was tried, nor past ±2 in a cell that differs from the clean one only by an O atom or an added H. r²SCAN relaxed the likeliest forms, and any that were built by rule, with the charge +1, 0 or −1 when bare and 0 with the passivant. In each charge that the passivated one held, it also relaxed any new form among the lowest two that another learned potential found from those forms and 32 or more distortions. For the passivated defect that search had two rounds, whose starts and forms are counted together, repeats included. The second had more and other distortions, and handed up to twice as many forms to r²SCAN. HSE06 relaxed the lowest of them, and further starts. Each charge's lowest state was then solved again with a free spin and a search for lower electronic states. A charge counts only if it stays at the defect, and its periodic images are removed by this study's own solution of Komsa and Pasquarello's model for layered dielectrics. The single points are only of the charges that HSE06 holds. So small a cell can't show a shallow level. A layer's band edges are calculated apart, in the same functional on a k-mesh, and lined up by the potential at its inner atoms. They are the bulk material's, and lack a thin layer's confinement, though a monolayer's are those of the lone sheet. A crystal's have r²SCAN's shift from spin–orbit coupling, which nothing else has, and a glass's lie in the tails of its bands. No energy has vibrations or temperature.", "known_errors": "Against 10 measured activation energies of H₂'s reaction with dangling bonds and of the H's loss, with zero-point terms, HSE06 was 0.35 eV off on average (16% of their size). That missed our marks, but beat predicting no change between like cases. The others' mean misses were: HISS 0.36 eV (17%), r²SCAN 0.39 eV (18%). At the Si and Ge of a channel, its barriers counted from H₂ in the gas were on average 0.33 eV too low (21%), and its energies to free an H atom 0.48 eV too high (18%). Some of the measured barriers count from H₂ dissolved in the oxide, which could move that first error by 0.1 eV (6%) either way. Those are all in Si, SiGe, SiC or SiO₂, and no other material's, passivant's or step's energy was checked. r²SCAN's anharmonic X–H stretches were on average 2.6% from 12 measured ones, some of them on free surfaces. That failed our check, as it did no better between like cases than predicting no change. Against 10 measured levels of dangling bonds at Si and SiC under SiO₂, HSE06 was 0.58 eV off on average (28% of the gap). That failed our check, as it did no better between like cases than predicting no change. On Si its +1/0 levels were on average 0.31 eV too low (28%), and its 0/−1 levels 0.13 eV too high (12%). On SiC those of a C adatom over a second-layer C, which may not be the measured centre, were 2.01 eV too high (62%). Against 46 measured levels of main-group defects in bulk crystals, placed in the middle of such stacks' channels, HSE06 gave a value for 43, and was 0.13 eV off on average (7% of the gap). That missed our marks, but beat predicting no change between like cases. Against 24 measured levels of transition metals placed likewise, HSE06 was 0.18 eV off on average (13% of the gap). That passed our check. Against 9 measured levels in insulators, which are less surely assigned, HSE06 gave a value for 7, and was 0.54 eV off on average (8% of the insulator's calculated gap), mostly too low. That missed our marks, but beat predicting no change between like cases. Against 36 measured valence offsets at insulators, HSE06 was 0.73 eV off on average (36% of their size), mostly too low. That missed our marks, but beat predicting no change between like cases. HSE06's isotropic hyperfine couplings were a median of 22% from 9 measured ones. That missed our marks, but beat predicting no change between like cases. A 4×4 k-mesh moved r²SCAN's formation energies of seven defects by up to 0.03 eV (about 1%) in a stack on Si that is 12 Å wide, and a Si vacancy's by 0.18 eV (about 5%) in one of 11 Å. The search for forms had one round unless the method says two, and it can miss a lower one, above all in a glass. After one round, a harder search put some charge over 0.1 eV lower in r²SCAN in 18 of 70 random defects, by 0.55 eV on average (19% of those formation energies) and up to 1.3. After two, a third round did so in 8 of 50 others, by 0.47 eV on average (23% of those formation energies) and up to 1.0. A state with fewer than two unpaired electrons had our DFT code's light search for lower electronic states, and its standard one lowered none of 180 such states. In 139 defects, VASP's r²SCAN levels on the same structures differed by 0.02 eV on average (0.8% of the first layer's HSE06 gap). In 73 cases drawn at random, a wider search from another seed found a passivated form over 0.1 eV lower in r²SCAN for 21, by up to 3.44 eV (74% of its binding energy). In 69 cases, VASP's r²SCAN binding energy on the same structures differed by 0.03 eV on average (0.5%).", "notes": ["The stack was built round an H atom at this site, so a larger passivant may have less room than one that was there as the insulator grew.", "In each charge the search preferred forms in which the passivant stays as a cap on that atom. One with other bonds can be lower.", "Bare: At a level outside the gap of Si, one of the two charges would in time give its carrier to those bands. It stays at the defect here, since this thin cell's gap is wider or its own atoms hold it.", "With the passivant: No other charge was run, as no form had an orbital at the defect that could take one in that range. This cell can't show a shallow level."], "conventions": "Edges, levels and orbitals count from each functional's own valence edge of Si, where that layer comes nearest to the bare defect. A built-in field makes that edge vary with depth, which moves any energy that changes the charge. A binding energy is what it takes to remove the passivant, and a reaction energy is negative where passivation gives energy off. An energy at an edge or at mid-gap has the Fermi level there in Si, and each defect in its lowest held charge. Atoms keep their numbers in the clean stack, added ones follow those, and z runs across the layers. Each near atom is at its periodic image nearest the defect, so a bond may cross the cell's edge. An IAO charge is an atom's charge in our DFT code's intrinsic atomic orbitals.", "band_edges_eV": {"HSE06": {"Si": {"valence": 0.0, "conduction": 1.13}, "amorphous Si₄O₅N₂": {"valence": -2.5, "conduction": 3.51}}, "HISS": {"Si": {"valence": 0.0, "conduction": 1.41}, "amorphous Si₄O₅N₂": {"valence": -2.82, "conduction": 4.04}}, "TASK": {"Si": {"valence": 0.0, "conduction": 1.0}, "amorphous Si₄O₅N₂": {"valence": -2.38, "conduction": 4.25}}, "r²SCAN": {"Si": {"valence": 0.0, "conduction": 0.76}, "amorphous Si₄O₅N₂": {"valence": -2.1, "conduction": 2.94}}, "G₀W₀ from HSE06, in the bulk crystal, on HSE06's scale, with no like correction to the defect's levels": {"known_error": "G₀W₀'s edges aren't shown to be better than the hybrids'. It has no vertex terms or vibrations, its gap of Si is 1.41 eV, or 26% over the 1.12 measured at room temperature, and a start from r²SCAN made seven crystals' gaps 6 to 15% narrower.", "Si": {"valence": -0.55, "conduction": 0.86}}}, "binding_energy_eV": {"against a free Cl atom": {"with both in charge 0": {"HSE06": 2.24, "HISS": 2.19, "r²SCAN": 2.3}, "at the valence edge": {"HSE06": 2.24, "HISS": 2.19, "r²SCAN": 2.3}, "at mid-gap": {"HSE06": 2.24, "HISS": 2.19, "r²SCAN": 2.3}, "at the conduction edge": {"HSE06": 2.19, "HISS": 2.19, "r²SCAN": 2.3}}}, "reaction_energy_at_mid-gap_eV": {"exchanging atoms with Cl₂ molecules": {"HSE06": -0.93, "HISS": -0.98, "r²SCAN": -1.0}, "from HCl, giving off 1/2 H₂": {"HSE06": 0.05, "HISS": 0.04, "r²SCAN": -0.04}}, "effect on the gap of Si": {"bare, it has a deep level in the gap; with the passivant, it is neutral across the gap": ["HSE06"], "bare, it is neutral across the gap; with the passivant, it is neutral across the gap": ["HISS", "r²SCAN"]}, "lowest_held_charges_as_the_Fermi_level_rises_through_that_gap": {"bare": {"HSE06": ["0", "−1"], "HISS": ["0"], "TASK": ["0", "−1"], "r²SCAN": ["0"]}, "passivated": {"HSE06": ["0"], "HISS": ["0"], "r²SCAN": ["0"]}}, "charge_transition_levels_eV": {"bare": {"+1/0": {"HSE06": -0.16, "HISS": -0.07, "TASK": -0.35}, "0/−1": {"HSE06": 1.08, "HISS": 1.42, "TASK": 0.94, "r²SCAN": 0.83}}, "passivated": "No deep level was found."}, "agreement_of_the_functionals": {"spread_of_the_binding_energy_at_mid-gap": "0.11 eV, or 5% of HSE06's binding energy", "all_give_the_reaction_with_the_elements_one_sign": true, "all_give_one_effect_on_the_gap": false}, "bare_at_mid-gap_in_HSE06": [{"charge": "0", "net_spin_moment_mu_B": 1, "atoms": [{"atom": "Si112", "bonds_angstrom": {"Si103": 2.292, "Si104": 2.311, "Si118": 2.33}, "bond_angles_degrees": [116.6, 119.2, 124.2], "iao_charge": -0.13, "iao_charge_in_the_clean_stack": -0.01}], "largest_move_of_a_host_atom_angstrom": {"within 5 Å": 0.31, "beyond": 0.02}, "hirshfeld_spins": {"Si112": 0.58}, "hyperfine_couplings_MHz": [{"atom": "Si112", "isotope": "Si-29", "isotropic": -100.7, "principal_values": [-250.7, -26.3, -25.3]}, {"atom": "Si94", "isotope": "Si-29", "isotropic": -36.2, "principal_values": [-42.1, -33.6, -32.9]}, {"atom": "Si118", "isotope": "Si-29", "isotropic": 35.6, "principal_values": [32.3, 34.5, 40.0]}, {"atom": "Si93", "isotope": "Si-29", "isotropic": -33.9, "principal_values": [-39.4, -31.3, -30.8]}], "localised_orbitals": [{"eV": -0.19, "spin": "up", "filling": 1.0, "share_on_the_near_atoms": 0.6, "largest_shares": {"Si112": 0.35}}, {"eV": 1.33, "spin": "down", "filling": 0.0, "share_on_the_near_atoms": 0.54, "largest_shares": {"Si112": 0.3}}], "included_correction_for_periodic_images_eV": 0.0}], "passivated_in_HSE06": [{"charge": "0", "net_spin_moment_mu_B": 0, "atoms": [{"atom": "Cl237", "bonds_angstrom": {"Si112": 2.098}, "iao_charge": -0.25}, {"atom": "Si112", "bonds_angstrom": {"Cl237": 2.098, "Si103": 2.327, "Si104": 2.37, "Si118": 2.38}, "bond_angles_degrees": [82.5, 82.7, 99.8, 115.7, 120.7, 123.3], "iao_charge": 0.16, "iao_charge_in_the_clean_stack": -0.01}], "new_bonds_angstrom": {"Si112–Cl237": 2.1}, "largest_move_of_a_host_atom_angstrom": {"within 5 Å": 0.46, "beyond": 0.09}, "included_correction_for_periodic_images_eV": 0.0, "near_atoms_angstrom": {"Cl237": [0.17, 1.03, 0.06], "Si112": [-0.17, -1.03, -0.06], "Si104": [1.83, -0.98, -1.33], "Si118": [-0.11, -0.87, 2.31], "Si103": [-2.14, -1.03, -1.3], "N134": [-0.91, 0.72, 2.81], "N139": [1.6, -0.87, 2.51], "Si97": [1.73, 1.04, -2.63], "Si93": [-2.09, 0.97, -2.61], "O222": [-0.01, 3.22, 1.56], "O213": [-3.27, 0.34, 1.43], "Si180": [-0.05, 2.31, 2.93], "Si163": [2.57, 0.56, 2.67], "Si109": [-0.25, 3.75, 0.01], "Si105": [1.66, 3.1, -1.36], "Si100": [-2.2, 2.91, -1.24], "N129": [-0.75, -2.35, 3.05], "Si117": [-3.82, -0.82, 0.38], "O224": [-0.56, -4.4, 1.14]}}], "higher_forms_with_the_passivant": {"charge 0": {"r²SCAN": [{"eV_higher": 0.72, "net_spin_moment_mu_B": 0, "new_bonds_angstrom": {"Si109–Si180": 2.58, "Si109–Cl237": 2.52, "Si110–O222": 1.64, "Si112–Cl237": 2.15}, "broken_bonds_angstrom": {"Si109–Si110": 3.14, "Si180–O222": 3.41}}, {"eV_higher": 1.38, "net_spin_moment_mu_B": 0, "new_bonds_angstrom": {"Si100–O222": 1.64, "Si112–Cl237": 2.11}, "broken_bonds_angstrom": {"Si100–Si109": 3.16, "Si180–O222": 3.34}}]}}, "run_times": ["r²SCAN relaxation in our DFT code, 10 runs (235 to 236 atoms): 60 to 261 s each on 16 vCPUs (AMD EPYC, Intel Xeon).", "search of the defect's forms with the learned potential PET-MAD, 3 runs (235 to 236 atoms): 206 to 318 s each on 16 vCPUs (AMD EPYC, Intel Xeon).", "r²SCAN single point with a search for lower states in our DFT code, 8 runs (235 to 236 atoms): 84 to 299 s each on 16 vCPUs (AMD EPYC).", "r²SCAN rough single points on the proposed forms in our DFT code, 3 runs (235 to 236 atoms): 49 to 134 s each on 16 vCPUs (AMD EPYC, Intel Xeon).", "HSE06 relaxation in our DFT code, 2 runs (236 atoms): 245 to 490 s each on 16 vCPUs (AMD EPYC, Intel Xeon).", "HSE06 single point with a search for lower states in our DFT code, 4 runs (235 to 236 atoms): 29 to 34 s each on one H200.", "HSE06 relaxation in our DFT code, 3 runs (235 atoms): 13 to 20 s each on one H200.", "HISS single point with a search for lower states in our DFT code, 3 runs (235 to 236 atoms): 48 to 75 s each on one H200.", "HISS single point with a search for lower states in our DFT code (235 atoms): 53 s on one H100.", "TASK single point with a search for lower states in our DFT code, 4 runs (235 to 236 atoms): 90 to 273 s each on 16 vCPUs (AMD EPYC).", "relaxations with a learned potential, and not DFT, 2 runs (236 atoms): 5 to 9 s each on one shared H100.", "HSE06 single point with a search for lower states in our DFT code (236 atoms): 478 s on 32 vCPUs (AMD EPYC).", "HISS single point with a search for lower states in our DFT code (236 atoms): 506 s on 32 vCPUs (AMD EPYC)."]}